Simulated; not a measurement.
{"formula": "PdAuO2", "space_group": "P6_3/mmc", "property": "electric field gradients and quadrupole couplings", "method": {"name": "r²SCAN", "program": "dft", "known_error": "These runs use the DFT code's usual PAW data, as the ground state did."}, "notes": ["The gradients are for atoms at rest. Vzz is the tensor's principal value of largest size. A coupling is the size of eQVzz/h, for the isotope's tabulated quadrupole moment Q (Stone, IAEA, INDC(NDS)-0833, 2021).", "Spin–orbit coupling is left out, which can move the gradients at and beside Au. In our tests it moved some heavy elements' by next to nothing, and Bi's in Bi₂Se₃ by over half.", "The gradients are those of the magnetic state, whose order, uneven filling of the orbitals or slight distortion can give a site a gradient or an asymmetry that the structure's symmetry forbids. Where it makes a site's atoms differ, the largest is given. An NQR line leaves out the hyperfine field of that order, which would split it.", "The remaining notes are on the crystal's structure and ground state.", "Without a U, r²SCAN can turn an insulating oxide or halide with moments into a metal.", "r²SCAN can give a metal moments that are too large, or that the real one lacks, and can choose the wrong order."], "caution": "Some of these results are doubtful; see the notes after them.", "structure": {"cell": {"a": 3.221, "c": 12.05}, "sites": [["Pd", "2a", 0, 0, 0], ["Au", "2c", "1/3", "2/3", 0.25], ["O", "4f", "1/3", "2/3", 0.0821]], "relaxed_in": "r²SCAN", "starting_structure": "a calculated one from the Alexandria database"}, "values": {"sites": {"Pd": {"Vzz_1e21_V_per_m2": null}, "Au": {"Vzz_1e21_V_per_m2": -27.0, "asymmetry": 0.0, "Vzz_axis": "along c (towards a neighbouring O)", "isotope": "197Au", "quadrupole_coupling_size_MHz": 358, "highest_NQR_line_MHz": 179}, "O": {"Vzz_1e21_V_per_m2": 1.09, "asymmetry": 0.0, "isotope": "17O", "quadrupole_coupling_size_MHz": 0.674, "highest_NQR_line_MHz": 0.202}}}, "ground_state": {"method": "r²SCAN", "program": "dft", "energy_above_hull_meV_per_atom": 69, "magnetic_order": "antiferromagnetic"}, "notes_on_the_results": {"notes": ["In 10²¹ V/m², Vzz comes out as −0.28 (asymmetry 0.00) at Pd. That isn't given as a value, since it's what is left of large parts that cancel, on which our codes have disagreed.", "By Löwdin's projections in the DFT code, Au's d orbitals hold 9.50 electrons, and dxy + dx²−y² − (dxz + dyz)/2 − dz² is +0.40, with z along the axis of Vzz. These counts move charge from anions to cations, so they compare only between sites with like neighbours, and to about 0.03 electron. A positive imbalance makes Vzz more positive, but uneven p orbitals, which aren't counted, often outweigh it.", "The gradient at Au is less sure than the known error says. Those of linear gold(I) were 11 to 38% too small, and those of square-planar gold(III) up to 1.9 mm/s off, most of all where the measured one is near zero.", "At O, a coarser mesh of k-points may change the gradient by up to a quarter, or by 0.04 × 10²¹ V/m² where it is small.", "The remaining notes are on the crystal's structure and ground state.", "Another structure of this formula, one from the Materials Project in space group C2/m, lies 28 meV per atom below the crystal."]}, "run_times": {"this_property": ["r²SCAN single point with electric field gradients (8 atoms, 4,375 k-points, spin-polarised): 5.2 min on 4 vCPUs (Intel Xeon).", "r²SCAN single point with electric field gradients on a coarser k-mesh as a check (8 atoms, 2,400 k-points, spin-polarised): 58 s on 4 vCPUs (Intel Xeon).", "r²SCAN single point (8 atoms, 900 k-points, spin-polarised): 35 s on 16 vCPUs (Intel Xeon).", "Together these used 34 vCPU-minutes."]}}